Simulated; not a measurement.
{"formula": "Sr3CaI2Br6", "space_group": "C2/m", "property": "orbital make-up of the electronic states", "method": {"name": "r²SCAN+rVV10, with Löwdin's projections of the states", "program": "our DFT code", "known_error": "In our tests on 61 crystals, our DFT code and VASP agreed within 0.05 eV on a centre and 1 point on a share nine times in ten, but another choice of orbitals often changes a share by 10 to 60% of itself, and typically moves a centre by 0.1 eV, or by 0.3 for an early metal's d and 0.7 for a metal's p."}, "notes": ["Our DFT code projects the states on free atoms' orbitals, made orthogonal by Löwdin's method, and our own script averages over energy, so counts and shares are approximate.", "A shell's centre is the mean energy of the middle 80% of its filled states, over all its element's atoms, and its marks are the means around their 10% and 90% points. Its count includes its share of the bonds, so a formally empty shell has one too.", "Energies are from the valence-band top, and states are counted down to −17 eV. A shell may have gaps between its marks, so its centre is a mean and needn't be a level. Weight in a distant band can pull a mark far out, and the centre too.", "The shares of the highest filled and the lowest empty state are means over any states that are degenerate with them. Those within 0.3 eV can differ, since a flatter band nearby can outweigh that state.", "The rest of the states lies in shells that aren't named, such as most elements' outer s, or in no orbital, as between the atoms. Most metals' empty p shells aren't projected on, so their neighbours' counts and shares take in part of that weight.", "The empty d shells of Sr and Ca are projected on for the shares, and not for the counts.", "The d shells of Sr and Ca are wide enough to take in part of the neighbours' states, so their weight in the filled states can be too high.", "These states are calculated without spin–orbit coupling, which would split Br 4p and I 5p.", "The remaining notes are on the crystal's structure and ground state.", "The gap of a halide in r²SCAN+rVV10 is typically 25 to 35% too narrow, by our tests.", "With spin–orbit coupling a gap in r²SCAN+rVV10 is usually too narrow, so it needn't be nearer the real one than the gap without."], "structure": {"cell": {"a": 15.48, "b": 8.807, "c": 6.786, "beta": 93.92}, "sites": [["Sr", "2a", 0, 0, 0], ["Sr", "4f", 0.25, 0.25, 0.5], ["Ca", "2d", 0, 0.5, 0.5], ["I", "4i", 0.1828, 0, 0.8001], ["Br", "4i", 0.3356, 0, 0.2755], ["Br", "8j", 0.0742, 0.2585, 0.2652]], "relaxed_in": "r²SCAN+rVV10", "starting_structure": "a calculated one from the Alexandria database"}, "values": {"filled_shells": {"I 5p": {"electrons_per_atom": 5.7, "centre_eV": -0.75, "lower_mark_eV": -1.8, "upper_mark_eV": -0.1}, "Br 4p": {"electrons_per_atom": 5.8, "centre_eV": -1.43, "lower_mark_eV": -2.2, "upper_mark_eV": -0.6}}, "shares_within_0.3_eV_of_the_valence_band_top_percent": {"I 5p": 70, "Br 4p": 25, "Sr 4d": 3, "Ca 3d": 1, "the rest": 1}, "shares_within_0.3_eV_of_the_conduction_band_bottom_percent": {"Sr 4d": 57, "Ca 3d": 13, "Br 4p": 3, "I 5p": 1, "the rest": 25}, "shares_of_the_highest_filled_state_percent": {"I 5p": 68, "Br 4p": 31, "the rest": 1}, "shares_of_the_lowest_empty_state_percent": {"Sr 4d": 49, "Ca 3d": 11, "Br 4p": 2, "I 5p": 1, "the rest": 37}}, "ground_state": {"method": "r²SCAN+rVV10", "program": "our DFT code", "energy_above_hull_meV_per_atom": 70, "magnetic_order": "none"}, "run_times": {"this_property": ["Our DFT code, r²SCAN+rVV10 single point with density of states, 2 runs (12 atoms, 4×4×4 k-mesh, 8×8×8 k-mesh for the density of states): 76 to 82 s each on 16 vCPUs (Intel Xeon).", "Of these, the runs added for the analysis of the shells (methods run: r²SCAN+rVV10) used 20 vCPU-minutes.", "Of these, the runs added for the analysis of the band edges (methods run: r²SCAN+rVV10) used 22 vCPU-minutes.", "A calculation may also rest on runs that weren't added for it."]}}